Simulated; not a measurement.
{"formula": "Co4Pt5", "space_group": "I4/mmm", "property": "surface energy and work function", "of": {"face": "(1 1 0)", "termination": "Co, with 2 Pt at 0.16 Å beneath it as cut"}, "method": {"name": "r²SCAN on a slab", "program": "dft", "known_error": "In our r²SCAN tests on four faces of Fe and Ni, work functions were 0.25 to 1.0 eV too low, and Fe's mean surface energy matched measurement; other magnets' are untested."}, "notes": ["The slab was started in the crystal's magnetic order, and no other was tried at the face.", "The surface stress is rough: in our test on one face of a metal, it went from 0.8 to 1.9 N/m with the mesh and the thickness.", "The moments are sizes, for each element's outermost atoms, however deep those lie. Each is within a sphere whose radius is about 0.4 of its atom's shortest bond, so a change in that bond at the face changes the value by that alone.", "The cut breaks 28.2 Pt–Pt (2.75 to 2.87 Å), 18.8 Co–Pt (2.64 Å) and 9.4 Co–Co (2.53 Å) bonds per nm², for the two new faces together.", "The slab is bare and stoichiometric. A learned potential (PET-OMat) chose its cut and starting positions, from which r²SCAN relaxed it. A reconstruction may have been missed, and no other thickness was tried.", "The values leave out spin–orbit coupling.", "The remaining notes are on the crystal's structure and ground state.", "r²SCAN puts the magnetic metals Cr, Fe and Co too low in energy beside many of their compounds, so one that has been made can seem unstable, most of all where that element is among its competing phases.", "r²SCAN can give a metal moments that are too large, or that the real one lacks, and can choose the wrong order."], "values": {"surface_energy_J_per_m2": 1.91, "work_function_eV": 5.01, "tensile_surface_stress_averaged_over_directions_N_per_m": 2.4, "outer_atoms_move_out_from_slab_middle_A": {"Co": -0.22}, "moment_within_spheres_of_topmost_atoms_μB": {"Co": 2.26, "Pt": 0.37}, "their_moment_within_spheres_in_the_crystal_μB": {"Co": 2.19, "Pt": 0.36}}, "structure": {"cell": {"a": 8.137, "c": 3.7}, "sites": [["Co", "8h", 0.3247, 0.3247, 0], ["Pt", "2a", 0, 0, 0], ["Pt", "8i", 0.3235, 0, 0]], "relaxed_in": "r²SCAN", "starting_structure": "a calculated one from the Alexandria database", "slab": {"atoms": 18, "thickness_A": 11.5, "surface_cell": {"a": 3.7, "b": 6.04, "gamma": 72.2}}}, "ground_state": {"method": "r²SCAN", "program": "dft", "energy_above_hull_meV_per_atom": 38, "magnetic_order": "ferromagnetic"}, "run_times": {"this_property": ["The learned potential PET-OMat, first guess at the structure, which DFT may not use (9 atoms): 10 s on 4 vCPUs (AMD EPYC).", "The learned potential PET-OMat, screening and relaxations of candidate slabs, 3 runs (at most 96 atoms): from 28 s (1 face) to 3.7 min (12 faces) on 16 vCPUs, summing to 5.1 min.", "r²SCAN relaxation in a fixed cell, 4 runs (spin-polarised, cell with vacuum): from 2.0 min (18 atoms, 60 k-points, 4 steps) to 23 min (54 atoms, 25 k-points, 7 steps) on 16 vCPUs (Intel Xeon), summing to 35 min.", "r²SCAN single point, 8 runs (spin-polarised): from 70 s (9 atoms, 1,470 k-points) to 11 min (54 atoms, 56 k-points, cell with vacuum) on 16 vCPUs (Intel Xeon), summing to 33 min.", "Together these used 20 vCPU-hours.", "These runs were for 4 cuts of its faces together."]}}